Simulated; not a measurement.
{"film": "amorphous Ga–Zn oxide (Ga:Zn = 1:2)", "defect": "one N in place of an O", "series": "N atoms in place of O in amorphous Ga–Zn oxide (Ga:Zn = 1:2), from site to site", "method": "Plane-wave PAW DFT in our DFT code, at the one k-point (¼, ¼, ¼) and at the film's own fixed lattice. r²SCAN found the structures, with the middle of a smooth cutoff at 330 eV in the searches and then at 540 eV. HSE06, DD-PBE0 and HISS are single points at those structures, at 510 eV. DD-PBE0 has 1/ε∞ = 0.302 of exact exchange, by the film's calculated ε∞, and HISS is a double range-separated hybrid. An even number of electrons was relaxed without spin, and then tested for a lower magnetic state in r²SCAN, but not in the hybrids. \"HSE06, relaxed\" is no single point, but has each structure converged again in HSE06. At each charge DFT relaxed starting structures about the site. Where a first round of those gave a form of the wanted sort, with an even number of electrons, a learned potential proposed more. The lowest form of that sort was taken, which needn't be the lowest in the cell. Where hops were searched, it then settled, step by step, into any lower minimum that it reaches with its charge kept, either over less than 0.2 eV or, if that minimum is no hop away, by a way no higher than its lowest hop. The film wasn't annealed about it. At −1 it's the ion N³⁻ at the chosen O's site, or within 2.5 Å of it. At 0 that N has one hole, and at +1 it's bonded to a neighbouring O, wherever the two then lie. A lone N with two holes, or one that is bonded to several O, wasn't searched. A single hole counts as trapped if two atoms have at least 0.45 of its spin in r²SCAN, by Hirshfeld's moments. r²SCAN tends to spread a hole, and to distort the film too little about it. It may find none where a hybrid would, and the hybrids' single points may bind one too weakly. That, or a missed form, would make the correlation energy U too low. A formation energy has the Fermi level at the same method's conduction edge, counts N from ½N₂ and O from ½O₂ at rest, and has Kumagai and Oba's correction for a charge's images. A level (q/q′) is the Fermi level at which those charges' lowest forms tie. Unless they say otherwise, levels are counted from the same method's conduction edge in the perfect cell, with its atoms at rest, so a positive one is in the band. The valence edge is that cell's highest filled level, and a level under it means that the holes would rather be in the band. Two charges' forms may lie at different places, and what is calculated from both then includes the energy of that move. The edges are from a 2×2×2 mesh through Γ. Electrons that spread over more than a quarter of the atoms are the band's, and give no value. Atoms' charges and spins, lengths and harmonic wavenumbers are r²SCAN's, the last with all but the defect's own atoms held. A free energy adds the ideal gases, those atoms' modes and an O₂'s spin states, less the chosen O's three modes for each O of the film that those atoms include or replace, and no other change in the film's vibrations or edges. To see whether the glass itself had relaxed, each of r²SCAN's forms was undone and relaxed, which can miss a gain. A form one hop away wasn't, and may include one. It's the end of a hop that was recorded, and others may end lower. In, Ga and Zn count as bonded to O, F or N within 2.65, 2.35 and 2.5 Å, and to Cl within 0.35 more. Two anions are bonded within 2.1 Å, or 2.3 with Cl. A metal's count of O leaves out an added O₂. Its bond to O is broken or made if it passes that length by 0.15 Å on both sides. Coordinates are in Å from the middle of the defect's anions, or from the O that has most of a lone hole, as are a form's distances to the chosen site and to other forms. The film's change leaves out any atom that is added or taken out, with its bonds.", "film's_making": "The film is modelled by 7 cubic, periodic and stoichiometric cells of 156 atoms, with no surface and no hydrogen of their own. A learned potential cooled each from a melt, at 30 K/ps from 1,900 to 700 K, at no pressure. Most compositions were cooled more slowly, but those like this one then tend to crystallise. 1 more of this film's cells was dropped for beginning to crystallise. r²SCAN relaxed the cells to zero pressure, though a cube keeps a shear stress of about 1 GPa, and aged them: it put a vacancy (neutral, and +2) or a proton at each O, or a hydride beside each metal atom, relaxed, undid that and relaxed again, and kept any form that was over 0.04 eV lower with no O–O or metal–metal bond. A wider search can still find lower ones. A sputtered or ALD film isn't made so, and its structure may differ.", "known_errors": "At 30 sites of ten such defects in three compositions, r²SCAN's search was repeated with up to twice the starts and other random shakes. Of their 55 forms, 51 kept their energy within 0.05 eV. The other four differed by 0.3 to 0.5 eV (20 to 35% of r²SCAN's mean gap), two each way, so a search can miss a lower form. In cells four times as large, relaxed again in r²SCAN at the lower cutoff and with no new search, 55 formation energies moved by 0.13 eV, and 39 levels by 0.12 (root mean squares; both about 9% of that gap). Those of charged added O, of two holes and of two trapped electrons moved by up to 0.5. At the same structures, 16 r²SCAN levels differed in VASP by 0.04 eV, and 47 formation energies by 0.08 (root mean squares; 3 and 6% of that gap). From each method's conduction edge, 27 two-electron levels of added O, and of N, F or Cl in an O's place, lay on average 0.60 eV higher in r²SCAN than in the RPA with G₀W₀'s edge, and 0.42 higher in HSE06 (20 and 14% of G₀W₀'s gap). DD-PBE0's and HISS's differed from the RPA's by 2 and 4% of it (root mean squares).", "lab_check": "No energy or level of this defect in an amorphous film was compared with a measurement, so those and their trends with composition are unchecked. In crystals, the enthalpies of making Zn₃N₂, GaN and InN from their metals' oxides and N₂, with O₂ given off, were compared with measured ones, at 298 K and with r²SCAN's harmonic modes. HSE06's were 8% too low (0.39 eV for each N; a root mean square), which misses our bar of 0.2 eV, DD-PBE0's 8%, r²SCAN's 6% and HISS's 3%. HSE06's changes between metals were off by 22% of the measured changes, within our bar of 50%. In crystalline ZnO, the (0/−1) level's depth under the conduction edge was compared with a measured optical threshold. HSE06's was 45% too shallow (0.95 eV), which misses our bar of 0.3 eV, r²SCAN's 72%, DD-PBE0's 30% and HISS's 27%, though a threshold can overstate a level's depth. There HSE06 puts most of the neutral form's hole on N, as is observed. The level's change between oxides is unchecked. HSE06's gap of amorphous InGaZnO₄ is 21% under measured ones, and DD-PBE0's and HISS's are 8 to 9% over.", "cell": {"atoms": "Ga24 Zn48 O84", "side_Å": 12.45, "film's_density_g/cm³": 5.14}, "site": "cell 2, site 134 (Zn4), an O that was chosen at random, apart from its cell's others", "that_O_in_the_perfect_film": {"its_metals_(and_how_many_O_each_has)": "Zn at 1.95 Å (4 O), Zn at 1.97 Å (4 O), Zn at 2.00 Å (4 O), Zn at 2.02 Å (4 O)", "Bader_charge_e": -1.27, "electron's_potential_energy_over_the_mean_at_O_eV": 0.11, "atoms_within_3.5_Å_of_it_xyz": "O 0.00 0.00 0.00; Zn -1.28 1.27 -0.76; Zn 0.38 -1.68 -0.95; Zn 0.80 -0.65 1.71; Zn 1.14 1.65 0.25; O 2.63 -0.75 0.92; O -0.31 2.98 -0.11; O 2.23 1.34 -1.50; Ga 2.94 -0.26 -0.86; O -0.67 1.50 -2.67; O 1.03 0.87 2.91; O -1.70 1.82 2.10; O -0.55 -1.83 -2.65; O 0.01 -2.27 2.44; O 2.29 -1.64 -1.90"}, "cell's_gap_eV": {"r²SCAN": 1.56, "HSE06": 2.76, "DD-PBE0": 3.97, "HISS": 3.69, "HSE06, relaxed": 2.79}, "calculated_static_permittivity_in_the_correction": 10.6, "charges": [{"charge": "+1", "starting_structures": "33, of which 2 shared their charge with a band, or had no bond to hold it", "it_is": "N bonded to an O", "bonds": ["O–N at 1.557 Å"], "its_anions": [{"atom": "O", "its_metals_(and_how_many_O_each_has)": "Ga at 1.93 Å (4 O), Zn at 2.00 Å (4 O), Zn at 2.34 Å (3 O)", "Bader_charge_e": -0.93}, {"atom": "N", "its_metals_(and_how_many_O_each_has)": "Zn at 1.92 Å (3 O), Zn at 1.95 Å (3 O), Zn at 1.97 Å (3 O)", "Bader_charge_e": -0.87}], "from_the_chosen_site_Å": 0.78, "film's_change": {"furthest_move": "O by 1.67 Å", "move_over_0.5_Å": "2 O, 3 Zn and 1 Ga", "bonds_broken": "1 Ga–O and 2 Zn–O", "bonds_made": "3 Zn–O"}, "atoms_within_3.5_Å_xyz": "O 0.74 0.22 0.10; N -0.74 -0.22 -0.10; Zn -0.68 -0.61 1.77; Zn -0.49 -1.87 -1.11; Zn 0.43 1.98 1.00; Zn -1.82 1.28 -0.78; Ga 2.00 -0.01 -1.34; O 0.14 0.92 2.76; O 1.49 -1.61 -2.05; O -0.96 2.97 -0.04; O 1.80 1.58 -2.17; O -1.40 1.55 -2.74; O 0.30 -3.45 -0.38", "its_own_atoms'_wavenumbers_cm⁻¹": [749, 610, 594, 522, 308, 231], "highest_filled_Kohn–Sham_level,_where_it's_over_the_valence_edge_and_lies_at_the_defect,_from_the_conduction_edge_eV": {"r²SCAN": -1.35, "HSE06": -2.46, "DD-PBE0": -3.65, "HISS": -3.35, "HSE06, relaxed": -2.36}, "formation_energy_eV": {"r²SCAN": 5.58, "HSE06": 5.76, "DD-PBE0": 6.3, "HISS": 6.3, "HSE06, relaxed": 5.76}, "of_which_the_images'_correction_in_r²SCAN_eV": 0.11, "to_add_for_a_free_energy_eV": {"against": "1 bar of N₂ and 0.2 bar of O₂"}}, {"charge": "0", "starting_structures": "8, of which 1 shared their charge with a band, or had no bond to hold it", "its_anions": [{"atom": "N", "its_metals_(and_how_many_O_each_has)": "Zn at 1.95 Å (3 O), Zn at 1.98 Å (3 O), Zn at 2.02 Å (3 O), Zn at 2.05 Å (3 O)", "Bader_charge_e": -1.16, "spin": 0.71}], "atoms_with_at_least_0.1_of_the_hole's_spin": [{"atom": "N", "its_metals_(and_how_many_O_each_has)": "Zn at 1.95 Å (3 O), Zn at 1.98 Å (3 O), Zn at 2.02 Å (3 O), Zn at 2.05 Å (3 O)", "Bader_charge_e": -1.16, "spin": 0.71, "is_the_defect's_own_atom": true}], "from_the_chosen_site_Å": 0.05, "film's_change": {"furthest_move": "Zn by 0.10 Å"}, "atoms_within_3.5_Å_xyz": "N 0.00 0.00 0.00; Zn -1.23 1.29 -0.78; Zn 0.35 -1.72 -0.92; Zn 0.92 -0.64 1.68; Zn 1.12 1.68 0.34; O 2.20 1.33 -1.44; O 2.75 -0.75 0.95; O -0.29 3.03 -0.11; Ga 2.97 -0.26 -0.84; O -0.64 1.53 -2.69; O -1.64 1.84 2.11; O 1.09 0.86 2.93; O -0.52 -1.83 -2.66; O 0.08 -2.24 2.44; O 2.29 -1.63 -1.86", "formation_energy_eV": {"r²SCAN": 4.27, "HSE06": 4.42, "DD-PBE0": 4.44, "HISS": 4.51, "HSE06, relaxed": 4.41}}, {"charge": "−1", "starting_structures": "24", "it_is": "a nitride ion", "its_anions": [{"atom": "N", "its_metals_(and_how_many_O_each_has)": "Zn at 1.89 Å (3 O), Zn at 1.91 Å (3 O), Zn at 1.93 Å (3 O), Zn at 1.96 Å (3 O)", "Bader_charge_e": -1.51}], "from_the_chosen_site_Å": 0.04, "film's_change": {"furthest_move": "Zn by 0.16 Å"}, "atoms_within_3.5_Å_xyz": "N 0.00 0.00 0.00; Zn -1.34 1.15 -0.66; Zn 0.33 -1.64 -0.92; Zn 0.75 -0.57 1.68; Zn 1.07 1.63 0.14; O 2.66 -0.77 0.97; Ga 2.89 -0.26 -0.82; O -0.36 3.05 -0.11; O 2.31 1.37 -1.56; O -0.69 1.54 -2.65; O -0.57 -1.85 -2.68; O 1.05 0.84 3.03; O -1.71 1.90 2.18; O 0.04 -2.25 2.50; O 2.35 -1.63 -1.92; Zn -1.39 -0.19 -3.18", "its_own_atoms'_wavenumbers_cm⁻¹": [712, 601, 378], "highest_filled_Kohn–Sham_level,_where_it's_over_the_valence_edge_and_lies_at_the_defect,_from_the_conduction_edge_eV": {"r²SCAN": -0.35, "HSE06": -1.3, "DD-PBE0": -2.44, "HISS": -2.02, "HSE06, relaxed": -1.32}, "formation_energy_eV": {"r²SCAN": 3.95, "HSE06": 3.74, "DD-PBE0": 3.29, "HISS": 3.55, "HSE06, relaxed": 3.71}, "of_which_the_images'_correction_in_r²SCAN_eV": 0.15, "to_add_for_a_free_energy_eV": {"against": "1 bar of N₂ and 0.2 bar of O₂"}}], "between_the_charges'_forms_in_r²SCAN_Å": {"+1 and 0": 0.8, "+1 and −1": 0.8, "0 and −1": 0.1}, "levels_from_the_conduction_edge_eV": {"(+1/−1)": {"r²SCAN": -0.82, "HSE06": -1.01, "DD-PBE0": -1.5, "HISS": -1.37, "HSE06, relaxed": -1.03}, "(+1/0)": {"r²SCAN": -1.31, "HSE06": -1.34, "DD-PBE0": -1.86, "HISS": -1.79, "HSE06, relaxed": -1.35}, "(0/−1)": {"r²SCAN": -0.32, "HSE06": -0.68, "DD-PBE0": -1.15, "HISS": -0.96, "HSE06, relaxed": -0.7}}, "those_levels_over_the_valence_edge_eV": {"(+1/−1)": {"r²SCAN": 0.74, "HSE06": 1.74, "DD-PBE0": 2.47, "HISS": 2.32, "HSE06, relaxed": 1.76}, "(+1/0)": {"r²SCAN": 0.25, "HSE06": 1.41, "DD-PBE0": 2.12, "HISS": 1.9, "HSE06, relaxed": 1.43}, "(0/−1)": {"r²SCAN": 1.24, "HSE06": 2.07, "DD-PBE0": 2.83, "HISS": 2.74, "HSE06, relaxed": 2.09}}, "correlation_energy_U,_the_second_electron's_level_less_the_first's_eV": {"r²SCAN": 0.99, "HSE06": 0.66, "DD-PBE0": 0.71, "HISS": 0.84, "HSE06, relaxed": 0.66}, "stablest_of_these_charges_at_the_conduction_edge,_before_any_hop": {"r²SCAN": "−1", "HSE06": "−1", "DD-PBE0": "−1", "HISS": "−1", "HSE06, relaxed": "−1"}, "those_methods_agree_on_it": true, "formation_energy_of_this_site's_bare_vacancy,_before_any_settling_elsewhere,_by_charge_eV": {"+2": {"r²SCAN": 3.85, "HSE06": 4.22, "DD-PBE0": 5.35, "HISS": 5.51, "HSE06, relaxed": 4.26}, "0": {"r²SCAN": 3.89, "HSE06": 3.75, "DD-PBE0": 3.89, "HISS": 4.28, "HSE06, relaxed": 3.74}}, "energy_of_filling_it_from_½N₂,_with_electrons_at_the_conduction_edge_eV": {"from charge 0 to −1": {"r²SCAN": 0.05, "HSE06": -0.01, "DD-PBE0": -0.6, "HISS": -0.73, "HSE06, relaxed": -0.02}, "from charge +2 to −1": {"r²SCAN": 0.1, "HSE06": -0.49, "DD-PBE0": -2.05, "HISS": -1.96, "HSE06, relaxed": -0.54}}, "note_on_the_runs": "A run of rough relaxations has up to four, with the time of all and the steps of the longest.", "run_times": ["rough r²SCAN relaxations of a search, in our DFT code, 34 runs (156 atoms): 60 to 989 s each on 4 vCPUs (AMD EPYC, Intel Xeon).", "relaxations with a learned potential, and not DFT, 2 runs (156 atoms): 5 to 6 s each on one shared H100.", "r²SCAN relaxation and single point, in our DFT code, 4 runs (156 atoms): 142 to 346 s each on 8 vCPUs (AMD EPYC, Intel Xeon).", "single points in HSE06, DD-PBE0, HISS, with the search for lower states, in our DFT code, 3 runs (156 atoms): 36 to 84 s each on one H100.", "HSE06 relaxation and single point, in our DFT code, 3 runs (156 atoms): 20 to 39 s each on one H100.", "r²SCAN force constants by finite differences, in our DFT code, 3 runs (156 atoms): 150 to 265 s each on 8 vCPUs (AMD EPYC).", "the molecule N₂ in each method, with its modes, in our DFT code (2 atoms): 148 s on 8 vCPUs (AMD EPYC).", "the molecule O₂ in each method, in our DFT code (2 atoms): 43 s on one H200.", "single points in HSE06, DD-PBE0, HISS, with the search for lower states, in our DFT code (156 atoms): 1,598 s on 16 vCPUs (Intel Xeon).", "HSE06 relaxation and single point, in our DFT code (156 atoms): 1,850 s on 16 vCPUs (Intel Xeon).", "single points in r²SCAN, HSE06, DD-PBE0, HISS, with the search for lower states, in our DFT code (156 atoms): 100 s on one H100.", "single points in HSE06, with the search for lower states, in our DFT code (156 atoms): 37 s on one H100."]}